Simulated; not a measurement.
{"property": "how strain changes a hop's barrier", "host": "bixbyite In2O3", "formula": "In2O3", "defect": "Cl on a site of O paired with a vacancy of O", "symbol": "Cl_O–v_O", "method": "Plane-wave PAW DFT, in a supercell of 160 sites with one k-point away from Γ, Gaussian smearing of 0.01 eV and no symmetry, at 0 K and without vibrations, dispersion or spin–orbit coupling. The starts are the lowest form and the highest saddle of the lowest path for long-range travel that a search with elastic bands had found in r²SCAN, without strain and with an older build. That path keeps the vacancy within 4.5 Å of the guest. r²SCAN relaxed the atoms to 0.005 eV/Å without strain, and to 0.01 at each strain of the series. The saddle, to twice those forces, came from a minimum-mode search that tested its curvature and order once but not its ends, and was mostly followed by relaxations across that mode and our own Newton steps along it. HSE06 and PBEsol each moved the atoms again, without strain. Each method has its own lattice and elastic constants, and its cutoff's middle is 570 eV in r²SCAN, 510 eV in HSE06 and 510 eV in PBEsol. Each relaxed cell was searched for lower electronic states. A strained one starts from the unstrained structure and magnetic order, so another form may come lower under strain. Dipoles come from the stress less the perfect supercell's, averaged over the defect's own symmetry. Charged formation energies have Kumagai and Oba's correction, with r²SCAN's static permittivity and its slope in the strain. Their dipoles take the band edge's own slope, in place of the program's estimated offset. A barrier is a plain difference of energies.", "known_error": "This kind missed its check against measurements. The main methods missed five measured migration volumes, all small, by 93% of their mean size on average. Only one was in a host with a gap, germanium, where r²SCAN has the right sign but over twice the size. No saddle's anisotropy was checked. A migration volume can depend on the supercell's size, mostly in oxides and Ge. In r²SCAN a larger supercell changed 13 of 77 migration volumes by over 10% and 0.5 Å³, with a median of 19% among those. Ten of them were among the 32 in oxides, and two among the five in Ge.", "definitions": "Strain and stress are positive in tension. The conventional cell's a lies along x and its b in the plane of x and y, and tensors are listed as xx, yy, zz, yz, xz and xy. The elastic dipole is minus the formation energy's slope in the strain, with the atoms' chemical potentials fixed. The relaxation volume is that energy's slope in the pressure, where 1 Å³ is 6.24 meV/GPa. It's the crystal's change of volume at a fixed number of sites. An atom's listed neighbours are only its nearest, and may leave out bonds that are over about a tenth longer. So these volumes and the series leave out the new site that a vacancy's atom may take elsewhere, which its formation volume and enthalpy would include. A charged defect's values depend on where its electrons go, and have the Fermi level tied to the valence band's top unless they name the conduction band. Where a strain splits either edge, dipoles and slopes take its mean. The barrier is the saddle's energy over the lowest form's, which needn't lie beside it, and leaves out the defect's formation. The migration dipole is the saddle's less the mean over the lowest form's orientations, and a positive migration volume means that pressure raises the barrier. Under biaxial strain the crystal is a film on the named plane with a free face, and under uniaxial stress a bar along the named direction with free sides, both by linear elasticity. Slopes are for the printed orientation under each equivalent plane or direction. The series takes at each sign the one that lowers the energy most, as if the defect could turn, and does so for the form and the saddle separately, so it gives the easiest copy of this hop, which needn't be enough for long-range travel. The barrier's slopes hold only while a strain splits the lowest form's orientations by less than kT.", "notes": ["Another saddle on the path lay within 0.15 eV of this one, and could become the highest under strain.", "This charge needn't be the stable one at a given Fermi level."], "host_crystal": {"space_group": "Ia-3", "a_b_c_Å": {"r²SCAN": [10.157, 10.157, 10.157], "HSE06": [10.139, 10.139, 10.139], "PBEsol": [10.161, 10.161, 10.161]}, "volume_per_atom_Å3": {"r²SCAN": 13.1, "HSE06": 13.03, "PBEsol": 13.11}, "bulk_modulus_GPa": {"r²SCAN": 169, "HSE06": 171, "PBEsol": 159}, "elastic_constants_in_r²SCAN_GPa": {"C11": 254, "C12": 127, "C44": 65}, "band_gap_eV": {"r²SCAN": 1.67, "HSE06": 2.64, "PBEsol": 1.04}, "gap_under_pressure_meV_per_GPa": {"r²SCAN": 33.7, "HSE06": 37.1, "PBEsol": 33.1}}, "lowest_form": {"charge": 3, "net_spin_μB": 0, "structure_in_r²SCAN": {"point_group_within_0.1_Å": "2", "in_words": "One Cl lies between the sites, with 1 In at 2.37 Å. A site of O, which in the perfect crystal has 4 neighbours at a mean 2.19 Å, is empty, with 4 In at 2.37 to 2.57 Å from its middle. A site of O, which in the perfect crystal has 4 neighbours at a mean 2.19 Å, is empty, with 4 In at 2.37 to 2.56 Å from its middle. The host's other largest moves are In by 0.56 Å.", "nearest_atoms_Å": ["Cl 0.18 0.00 0.00", "In -1.34 2.65 -2.27", "In -1.34 -2.65 2.27", "In -2.19 0.00 0.00", "In 1.39 -2.65 -0.07", "In 1.39 2.65 0.07", "In 1.42 -0.22 2.68", "In 1.42 0.22 -2.68"]}, "Bader_charges_and_volumes_in_r²SCAN": "Cl -0.69 e and 24.2 Å³; the perfect host's In +1.96 e and 12.3 Å³; the perfect host's O -1.30 e and 13.6 Å³", "elastic_dipole_eV": {"r²SCAN": [21.7, 14.9, 13.8, 3.3, 0.0, 0.0], "HSE06": [21.4, 14.6, 13.5, 3.4, 0.0, 0.0], "PBEsol": [20.6, 14.1, 13.1, 2.9, 0.0, 0.0]}, "relaxation_volume_Å3": {"r²SCAN": 15.9, "HSE06": 15.4, "PBEsol": 16.0}, "relaxation_volume_with_the_Fermi_level_at_the_conduction_band_Å3": {"r²SCAN": 32.1, "HSE06": 33.3, "PBEsol": 31.9}}, "saddle": {"charge": 3, "net_spin_μB": 0, "structure_in_r²SCAN": {"point_group_within_0.1_Å": "1", "in_words": "One Cl has 4 In at 2.42 to 2.58 Å and 3 O at 2.70 to 2.85 Å, and lies 0.24 Å from a site of O, which in the perfect crystal has 4 neighbours at a mean 2.19 Å. One O lies between the sites, with 2 In at 1.99 to 2.00 Å. A site of O, which in the perfect crystal has 4 neighbours at a mean 2.19 Å, is empty, with 4 In at 2.24 to 2.42 Å from its middle. A site of O, which in the perfect crystal has 4 neighbours at a mean 2.19 Å, is empty, with 4 In at 2.31 to 2.46 Å from its middle. The host's other largest moves are In by 0.40 Å, In by 0.35 Å and In by 0.32 Å.", "nearest_atoms_Å": ["Cl 1.91 -0.86 -0.51", "O -0.43 0.20 0.32", "In -2.08 0.55 1.39", "In 0.07 0.27 -1.62", "In 0.64 2.67 1.72", "In -2.00 -2.50 -1.42", "In -2.11 2.75 -1.44", "In 3.41 -2.61 -1.32", "In 0.75 -2.55 1.06", "In 3.37 -0.12 1.46", "O 4.61 -1.45 0.10", "O 1.72 1.32 -2.34"]}, "Bader_charges_and_volumes_in_r²SCAN": "Cl -0.62 e and 20.0 Å³; O -1.27 e and 16.7 Å³", "elastic_dipole_eV": {"r²SCAN": [24.8, 20.6, 23.8, 0.3, 4.1, -7.6], "HSE06": [25.0, 21.1, 24.1, 0.7, 4.6, -7.6], "PBEsol": [23.1, 19.4, 22.2, 0.5, 3.9, -7.0]}, "relaxation_volume_Å3": {"r²SCAN": 21.9, "HSE06": 21.9, "PBEsol": 21.7}, "relaxation_volume_with_the_Fermi_level_at_the_conduction_band_Å3": {"r²SCAN": 38.1, "HSE06": 39.7, "PBEsol": 37.6}}, "hop": {"largest_moves_between_its_ends": "O by (-0.3, -2.4, 0.1) Å", "barrier_eV": {"r²SCAN": 2.1, "HSE06": 2.06, "PBEsol": 1.92}, "migration_dipole_eV": {"r²SCAN": [8.0, 3.9, 7.0, 0.3, 4.1, -7.6], "HSE06": [8.5, 4.6, 7.7, 0.7, 4.6, -7.6], "PBEsol": [7.2, 3.5, 6.3, 0.5, 3.9, -7.0]}, "migration_volume_Å3": {"r²SCAN": 6.0, "HSE06": 6.5, "PBEsol": 5.7}, "slopes_of_the_barrier": {"meV_per_%_of_biaxial_strain": {"(0 0 1)": {"r²SCAN": -48, "HSE06": -57, "PBEsol": -44}, "(0 1 0)": {"r²SCAN": -111, "HSE06": -116, "PBEsol": -100}, "(1 0 0)": {"r²SCAN": -29, "HSE06": -40, "PBEsol": -27}}, "meV_per_%_of_strain_under_uniaxial_stress": {"[1 1 0]": {"r²SCAN": 84, "HSE06": 82, "PBEsol": 78}, "[1 -1 0]": {"r²SCAN": -117, "HSE06": -120, "PBEsol": -107}, "[1 0 -1]": {"r²SCAN": 16, "HSE06": 21, "PBEsol": 19}, "[1 0 1]": {"r²SCAN": -92, "HSE06": -100, "PBEsol": -85}, "[0 1 -1]": {"r²SCAN": -6, "HSE06": -5, "PBEsol": -3}, "[0 1 1]": {"r²SCAN": -14, "HSE06": -22, "PBEsol": -15}}}, "classical_rates_with_an_assumed_prefactor_of_1e13_per_s": {"at_400_°C": {"log10_of_hops_per_s": {"r²SCAN": -2.7, "HSE06": -2.4, "PBEsol": -1.3}, "factor_at_1_GPa_of_pressure": {"r²SCAN": 0.53, "HSE06": 0.5, "PBEsol": 0.54}, "range_of_the_methods_in_decades": 1.4}}}, "agreement_of_the_methods": "Each of the defect's volumes and slopes has 3 methods. Of the 13 that aren't close to zero, they agree on every sign, and their range is a median 12% of the largest size.", "series_in_r²SCAN": {"hydrostatic_pressure": {"volume_change_%": [-1.5, 0.0, 1.5], "pressure_GPa": [2.63, 0.0, -2.44], "lowest_form": {"mean_distance_from_Cl_to_its_1_nearest_In_Å": [2.364, 2.373, 2.383], "mean_distance_from_an_empty_site_of_O_to_its_neighbours_Å": [2.427, 2.442, 2.457]}, "saddle": {"mean_distance_from_Cl_to_its_4_nearest_In_Å": [2.494, 2.505, 2.517], "mean_distance_from_an_empty_site_of_O_to_its_neighbours_less_any_that_has_left_its_site_Å": [2.336, 2.359, 2.38]}, "barrier_eV": [2.19, 2.099, 2.001]}, "biaxial_strain_on_(0 0 1)_unless_another_is_named": {"strain_%": [-2.0, -1.0, 0.0, 1.0, 2.0], "stress_GPa": [-5.35, -2.6, 0.0, 2.47, 4.81], "volume_change_per_unit_strain": 1.0, "lowest_form": {"plane": ["(1 0 0)", "(1 0 0)", null, "(0 0 1)", "(0 0 1)"], "mean_distance_from_Cl_to_its_1_nearest_In_Å": [2.371, 2.372, 2.373, 2.383, 2.392], "mean_distance_from_an_empty_site_of_O_to_its_neighbours_Å": [2.428, 2.435, 2.442, 2.453, 2.464]}, "saddle": {"plane": ["(1 0 0)", "(1 0 0)", null, "(0 1 0)", "(0 1 0)"], "mean_distance_from_Cl_to_its_4_nearest_In_Å": [2.492, 2.498, 2.505, 2.514, 2.524], "mean_distance_from_an_empty_site_of_O_to_its_neighbours_less_any_that_has_left_its_site_Å": [2.324, 2.34, 2.359, 2.372, 2.385]}, "barrier_eV": [2.333, 2.221, 2.099, 2.044, 1.98]}, "uniaxial_stress_along_[1 1 0]_unless_another_is_named": {"strain_%": [-1.0, 0.0, 1.0], "stress_GPa": [-1.76, 0.0, 1.7], "volume_change_per_unit_strain": 0.34, "lowest_form": {"direction": ["[0 1 -1]", null, "[1 1 0]"], "mean_distance_from_Cl_to_its_1_nearest_In_Å": [2.376, 2.373, 2.377], "mean_distance_from_an_empty_site_of_O_to_its_neighbours_Å": [2.439, 2.442, 2.445]}, "saddle": {"direction": ["[1 1 0]", null, "[1 -1 0]"], "mean_distance_from_Cl_to_its_4_nearest_In_Å": [2.506, 2.505, 2.512], "mean_distance_from_an_empty_site_of_O_to_its_neighbours_less_any_that_has_left_its_site_Å": [2.353, 2.359, 2.361]}, "barrier_eV": [2.091, 2.099, 2.004]}}, "run_times": ["r²SCAN relaxation and search for lower states of the perfect supercell, in the DFT code (160 atoms): 91 s on 16 vCPUs (AMD EPYC).", "r²SCAN relaxation and search for lower states, in the DFT code (159 atoms): 163 s on 16 vCPUs (AMD EPYC).", "r²SCAN relaxations and searches for lower states under strain of the perfect supercell, in the DFT code, 7 runs (160 atoms): 141 to 301 s each on 16 vCPUs (AMD EPYC).", "r²SCAN relaxations and searches for lower states under strain, in the DFT code (159 atoms): 1,150 s on 16 vCPUs (AMD EPYC).", "r²SCAN saddle search and search for lower states, in the DFT code (159 atoms): 582 s on 16 vCPUs (AMD EPYC).", "r²SCAN saddle searches and searches for lower states under strain, in the DFT code (159 atoms): 1,320 s on 16 vCPUs (AMD EPYC).", "HSE06 relaxation and search for lower states of the perfect supercell, in the DFT code (160 atoms): 33 s on one H200.", "HSE06 relaxation and search for lower states, in the DFT code (159 atoms): 31 s on one H200.", "HSE06 saddle search and search for lower states, in the DFT code (159 atoms): 36 s on one H200.", "PBEsol relaxation and search for lower states of the perfect supercell, in the DFT code (160 atoms): 94 s on 8 vCPUs (AMD EPYC).", "PBEsol relaxation and search for lower states, in the DFT code (159 atoms): 187 s on 8 vCPUs (AMD EPYC).", "PBEsol saddle search and search for lower states, in the DFT code (159 atoms): 189 s on 8 vCPUs (AMD EPYC)."]}